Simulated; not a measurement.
{"formula": "ZrCo8Zn3", "space_group": "P3m1", "property": "Bader charges", "method": {"name": "r²SCAN, with Bader's analysis of the density", "program": "our DFT code", "known_error": "In our tests on over 100 crystals, our DFT code's and VASP's mean charges of an element differed by 0.01 e in the median, and by about 0.3 e at most, in perchlorates, where our DFT code's match a calculation with all the electrons."}, "notes": ["Sites are numbered by element in the order of the structure's list, and are given only where an element's atoms differ by 0.05 e or more.", "A Bader charge is not an oxidation state: in a salt it's usually smaller, and in an alloy it also counts how the atoms share the space.", "Our own script averages the atoms' charges, and gives any maximum of the density on a bond between two like atoms of a non-metal or metalloid to those atoms.", "Electrons between the atoms, as in an electride, count as an atom's unless the density has a maximum there.", "The remaining notes are on the crystal's structure and ground state.", "r²SCAN puts the magnetic metals Cr, Fe and Co too low in energy beside many of their compounds, so one that has been made can seem unstable, most of all where that element is among its competing phases.", "r²SCAN can give a metal moments that are too large, or that the real one lacks, and can choose the wrong order."], "structure": {"cell": {"a": 4.747, "c": 7.734}, "sites": [["Zr", "1a", 0, 0, 0], ["Co", "1b", "1/3", "2/3", 0.0659], ["Co", "1b", "1/3", "2/3", 0.5702], ["Co", "3d", 0.1642, 0.8358, 0.3198], ["Co", "3d", 0.5046, 0.4954, 0.8104], ["Zn", "1a", 0, 0, 0.6189], ["Zn", "1c", "2/3", "1/3", 0.1417], ["Zn", "1c", "2/3", "1/3", 0.506]], "relaxed_in": "r²SCAN", "starting_structure": "a calculated one from the Alexandria database"}, "values": {"mean_charges_e": {"Zr": 1.56, "Co": -0.28, "Zn": 0.22}, "charges_of_unlike_sites_e": {"Co1": -0.38, "Co2": -0.13, "Co3": -0.24, "Co4": -0.33, "Zn1": 0.24, "Zn2": 0.13, "Zn3": 0.29}, "mean_basin_volumes_Å3": {"Zr": 13.0, "Co": 12.5, "Zn": 12.8}}, "ground_state": {"method": "r²SCAN", "program": "our DFT code", "energy_above_hull_meV_per_atom": 87, "magnetic_order": "ferromagnetic"}, "run_times": {"this_property": ["Our DFT code, r²SCAN single point with Bader charges (12 atoms, 864 k-points, spin-polarised): 99 s on 16 vCPUs (Intel Xeon)."]}}